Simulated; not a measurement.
{"formula": "KSrNpO4", "space_group": "I4mm", "property": "effective masses", "method": {"name": "r²SCAN without spin–orbit coupling or phonons, as the bare bands' conductivity masses, averaged over each edge's carriers at 300 K", "program": "The DFT code and BoltzTraP2 26.3.1", "known_error": "We have no test on magnets or on bands as narrow as its electrons', whose masses depend strongly on the functional, and whose real carriers often hop as small polarons."}, "notes": ["A carrier's mass is the harmonic mean over directions.", "The distance to the next band is the least at one k-point, among the states within 0.1 eV of the edge.", "The masses are averaged over magnetic domains.", "A density-of-states mass is that of one band with both spins which would hold as many carriers.", "The moments are held in their order, which a real crystal may have lost at 300 K. Another order, even of nearly the same energy, can halve or double a heavy mass.", "Values are capped at 50 mₑ. A heavier mass is only rough, and the interpolation's noise can make it far too light.", "In reality an actinide's 5f bands are much changed by spin–orbit coupling and by correlation, which are left out, so the figures for any edge that is made of them are only a rough guide.", "Coordinates of k are in the reciprocal axes of the conventional cell.", "The remaining notes are on the crystal's structure and ground state.", "A partly filled 5f shell has several states in r²SCAN, and a calculation can end in one that is up to 0.1 eV per atom above the lowest, with another gap and another ranking of the magnetic orders.", "The ground state's moments on neptunium are the spins alone, without the orbital moments that spin–orbit coupling brings. The real moments on neptunium, and their order, may be quite different, or they may vanish.", "r²SCAN puts the filled 5f levels of neptunium too high and the empty ones too low, so the real gap may be much wider than r²SCAN's, as it was by 1.5 to 2 eV in our tests of three dioxides.", "With spin–orbit coupling a gap in r²SCAN is usually too narrow, so it needn't be nearer the real one than the gap without.", "r²SCAN can choose the wrong magnetic order, or give one to a crystal that really has none."], "caution": "Some of these results are doubtful; see the notes after them.", "structure": {"cell": {"a": 4.385, "c": 12.613}, "sites": [["K", "2a", 0, 0, 0], ["Sr", "2a", 0, 0, 0.2877], ["Np", "2a", 0, 0, 0.6426], ["O", "2a", 0, 0, 0.4825], ["O", "2a", 0, 0, 0.8011], ["O", "4b", 0, 0.5, 0.1587]], "relaxed_in": "r²SCAN", "starting_structure": "a calculated one from the Alexandria database"}, "values": {"electron_mass_mₑ": 3.8, "electron_masses_by_direction_mₑ": {"in the ab plane": 2.5, "along c": "over 50"}, "electron_density_of_states_mass_mₑ": 4.0, "effective_density_of_conduction_states_at_300_K_per_cm3": 2e+20, "conduction_bottom_at": "zone-boundary point k = (0.5, 0.5, 0)", "distance_to_the_next_conduction_band_of_its_spin_eV": 0.06, "distance_to_the_conduction_bottom_of_the_other_spin_eV": 0.41, "hole_mass_mₑ": 2.7, "hole_masses_by_direction_mₑ": {"in the ab plane": 1.8, "along c": "over 50"}, "hole_density_of_states_mass_mₑ": 2.6, "effective_density_of_valence_states_at_300_K_per_cm3": 1.1e+20, "valence_top_at": "Γ", "distance_to_the_next_valence_band_of_its_spin_eV": 0.74, "distance_to_the_valence_top_of_the_other_spin_eV": 2.34}, "ground_state": {"method": "r²SCAN", "program": "dft", "energy_above_hull_meV_per_atom": 47, "magnetic_order": "ferromagnetic", "kind_of_order_is_decided_in_this_method": false}, "notes_on_the_results": {"notes": ["Electrons, whose edge lies at the zone-boundary point k = (0.5, 0.5, 0): 2.51 mₑ in the ab plane and 2000 along c, with a harmonic mean of 3.77. Their density-of-states mass, that of one band with both spins which would hold as many carriers as all their valleys do, is 3.98 mₑ. At the edge's own wavevector, the next band of its spin lies 0.15 eV higher. Among the states within 0.1 eV of the edge, that vertical distance falls to about 0.06 eV. The other spin's edge lies about 0.41 eV higher.", "Holes, whose edge lies at Γ: 1.79 mₑ in the ab plane and 130 along c, with a harmonic mean of 2.67. Their density-of-states mass, that of one band with both spins which would hold as many carriers as all their valleys do, is 2.61 mₑ. At the edge's own wavevector, the next band of its spin lies 0.83 eV lower. Among the states within 0.1 eV of the edge, that vertical distance falls to about 0.74 eV. The other spin's edge lies about 2.34 eV lower.", "The gap of these bands, 0.64 eV, is well under HSE06's, 2.63, so their edges may be other states than the real ones, or have other shapes.", "The remaining notes are on the crystal's structure and ground state.", "The magnetic order is undecided, since an order that lay near or below parallel spins in rougher runs has no final run on this structure.", "The gap depends on the magnetic order: on the k-points of the final runs in r²SCAN, an order with opposed spins at +1.4 meV per Np has a gap about 0.3 eV wider than the given order's.", "A distortion to a lower symmetry strains the crystal by up to 0.3% and shifts atoms by up to 0.09 Å, which is averaged out in the structure that is given."]}, "run_times": {"this_property": ["r²SCAN single point with band energies, 5 runs (7 atoms, 288 k-points, spin-polarised): from 46 s (bands at 320 k-points) to 80 s (bands at 290 k-points) on 16 vCPUs (Intel Xeon), summing to 5.3 min.", "BoltzTraP2, band interpolation and Boltzmann transport (7 atoms, 5 bands, 637 irreducible k-points): 9 s on 4 vCPUs (AMD EPYC).", "Together these used 85 vCPU-minutes."]}}